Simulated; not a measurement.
{"formula": "RbAuTe", "space_group": "Pmma", "property": "band gap's change with temperature", "method": {"name": "the non-adiabatic theory of Allen, Heine and Cardona, with r²SCAN's electrons and harmonic phonons from displaced atoms in a supercell", "program": "VASP 6.6.1, with our DFT code for the Born charges and the electronic permittivity; UPET 0.3.1 for the learned potentials; phonopy 4.13.0 to test the phonons; and our own scripts for the force constants, the longest polar waves and Fröhlich's estimate", "known_error": "In our tests on tetrahedral group IV, III–V and II–VI semiconductors, 12 slopes near 300 K were typically 12% off measurement, mostly too gentle, and 15 zero-point shifts 40% off (most against the values in Miglio et al., arXiv:2011.12765), mostly too large in size, but other crystals may err far more: in LiH the method missed nearly all of the gap's measured fall from 0 to 300 K."}, "notes": ["Each shift, and each change of the cell, is from the static crystal, whose atoms are at rest. A band edge's shift is positive upward in energy. The edges' wave vectors are the ground state's, and a real or warm crystal may order its valleys otherwise. Excitons, spin–orbit coupling and the phonons' anharmonicity are left out.", "The phonons were calculated in one supercell, of 48 atoms and with one wave vector for its electrons, and interpolated to a mesh of 20×22×16, with a correction for longer polar waves.", "A broadening of the levels by 20 meV leaves the polar phonons' part of the slope unsure by about 20%, and usually too steep.", "With Te and Au, spin–orbit coupling can change an edge and its shift.", "The vibrations are calculated without rVV10, in the cell that was relaxed with it.", "Fröhlich's binding, αħω, is what the field of the polar phonons alone would give a carrier at its band edge, and is only for comparison. Its mass is the square of the mean of √m over directions and over the edge's bands, a polar phonon's energy from the edge.", "The remaining notes are on the crystal's structure and ground state.", "Without spin–orbit coupling, a narrow gap in r²SCAN+rVV10 of a compound of Sb, Te, Hg or Tl can be too wide as well as too narrow.", "With spin–orbit coupling a gap in r²SCAN+rVV10 is usually too narrow, so it needn't be nearer the real one than the gap without."], "caution": "Some of these results are doubtful; see the notes after them.", "values": {"slope_at_300_K_meV_per_K": null, "zero_point_shift_meV": null, "shift_at_300_K_meV": null, "change_from_0_to_300_K_meV": null, "band_gap_at_300_K_in_r²SCAN+rVV10_eV": null, "by_vibrations_at_a_fixed_lattice": {"slope_at_300_K_meV_per_K": -0.16, "zero_point_shift_meV": -35, "shift_at_300_K_meV": -70}, "valence_edge_at_a_fixed_lattice": {"at": "Γ", "slope_at_300_K_meV_per_K": 0.05, "zero_point_shift_meV": 16, "shift_at_300_K_meV": 26}, "conduction_edge_at_a_fixed_lattice": {"at": "Γ", "slope_at_300_K_meV_per_K": -0.11, "zero_point_shift_meV": -19, "shift_at_300_K_meV": -44}, "frohlich_coupling": {"hole": 1.5, "electron": 1.5}, "frohlich_binding_meV": {"hole": 17, "electron": 17}, "frohlich_mass_m_e": {"hole": 0.65, "electron": 0.56}, "mean_electronic_permittivity": 6.2, "mean_static_permittivity": 9.0, "mean_polar_phonon_meV": 11, "mean_phonon_meV": 10, "rms_displacement_along_one_axis_pm": {"Rb": {"0 K": 5.7, "300 K": 17.0}, "Te": {"0 K": 4.5, "300 K": 14.6}, "Au": {"0 K": 4.2, "300 K": 14.8}}}, "structure": {"cell": {"a": 5.821, "b": 5.03, "c": 7.258}, "sites": [["Rb", "2e", 0.25, 0, 0.2913], ["Au", "2b", 0, 0.5, 0], ["Te", "2f", 0.25, 0.5, 0.6991]], "relaxed_in": "r²SCAN+rVV10", "starting_structure": "a measured one from the Crystallography Open Database"}, "ground_state": {"method": "r²SCAN+rVV10", "program": "our DFT code", "energy_above_hull_meV_per_atom": 0, "band_gap_eV": 1.17, "band_gap_with_spin_orbit_eV": 1.03, "magnetic_order": "none"}, "notes_on_the_results": {"notes": ["The thermal expansion is left out, since in the learned potential PET-OMAD, which relaxes the structure in place of DFT, some modes change so steeply with strain that the approximation fails by 300 K, as it does near a soft mode or in a very anharmonic crystal.", "Taken at face value it gives a mean linear coefficient of 33.8 × 10⁻⁶/K.", "Without the expansion there are no totals, and the values at a fixed lattice aren't those of a real crystal.", "Halving that mesh moves the shifts at 0 and 300 K by 10 and 3 meV, and the slope by 0.05 meV/K.", "A few long sound waves come out imaginary or next to zero from the interpolation, and the imaginary ones are left out.", "In VASP's runs for the vibrations, the gap between the wave vectors of the ground state's edges is 1.21 eV before any shift."]}, "run_times": {"this_property": ["Our DFT code, r²SCAN single point (6 atoms, 120 k-points): 9 s on 4 vCPUs (AMD EPYC).", "Our DFT code, r²SCAN DFPT permittivity and Born charges with their ground state (6 atoms, 120 k-points, 336-point k-mesh for the density and further k-points of its own for the field's response): 59 s on 16 vCPUs (AMD EPYC).", "The learned potential PET-OMAD, relaxation, and quasi-harmonic phonons in supercells (6-atom unit cell): 70 s on 4 vCPUs (Intel Xeon).", "Our DFT code, r²SCAN+rVV10 single point with band energies, 2 runs (6 atoms, 48 k-points, bands at 4 k-points): 6 to 8 s each on 4 vCPUs (AMD EPYC)."]}}